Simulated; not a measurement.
{"formula": "CaPaMo2O8", "space_group": "I-4", "property": "effective masses", "method": {"name": "r²SCAN+U without spin–orbit coupling or phonons, as the bare bands' conductivity masses, averaged over each edge's carriers at 300 K", "program": "The DFT code and BoltzTraP2 26.3.1", "known_error": "We have no test on magnets or on bands as narrow as its electrons', whose masses depend strongly on the functional and the U, and whose real carriers often hop as small polarons."}, "notes": ["A carrier's mass is the harmonic mean over directions.", "The distance to the next band is the least at one k-point, among the states within 0.1 eV of the edge.", "A density-of-states mass is that of one band with both spins which would hold as many carriers.", "The moments are held in their order, which a real crystal may have lost at 300 K. Another order, even of nearly the same energy, can halve or double a heavy mass.", "These masses can depend strongly on the U, and with the same U two codes differed by a quarter in one of our tests. Real carriers in such a crystal may hop as small polarons, which are left out.", "In reality an actinide's 5f bands are much changed by spin–orbit coupling and by correlation, which are left out, so the figures for any edge that is made of them are only a rough guide.", "Coordinates of k are in the reciprocal axes of the conventional cell.", "The remaining notes are on the crystal's structure and ground state.", "Few compounds of Pa have been made, so a missing competing phase is likelier than usual.", "The gap in r²SCAN+U may be too narrow, but a U on Mo or W can also open a gap in a crystal that is really a metal.", "r²SCAN+U can choose the wrong magnetic order, or give one to a crystal that really has none."], "values": {"electron_mass_mₑ": 6.3, "electron_masses_by_direction_mₑ": {"in the ab plane": 7.2, "along c": 5.1}, "electron_density_of_states_mass_mₑ": 7.5, "effective_density_of_conduction_states_at_300_K_per_cm3": 5.1e+20, "conduction_bottom_at": "near k = (0.33, 0.27, 1)", "distance_to_the_next_conduction_band_of_its_spin_eV": 0.48, "distance_to_the_conduction_bottom_of_the_other_spin_eV": 0.46, "hole_mass_mₑ": 2.7, "hole_masses_by_direction_mₑ": {"in the ab plane": 3.2, "along c": 2.0}, "hole_density_of_states_mass_mₑ": 1.9, "effective_density_of_valence_states_at_300_K_per_cm3": 6.6e+19, "valence_top_at": "Γ", "distance_to_the_next_valence_band_of_its_spin_eV": 0.14, "distance_to_the_valence_top_of_the_other_spin_eV": 2.05}, "structure": {"cell": {"a": 5.202, "c": 10.913}, "sites": [["Ca", "2a", 0, 0, 0], ["Pa", "2c", 0, 0.5, 0.25], ["Mo", "2b", 0, 0, 0.5], ["Mo", "2d", 0, 0.5, 0.75], ["O", "8g", 0.1857, 0.2401, 0.4098], ["O", "8g", 0.2008, 0.7584, 0.8364]], "relaxed_in": "r²SCAN+U (U = 2.7 eV on Mo)", "starting_structure": "a calculated one from the Alexandria database"}, "ground_state": {"method": "r²SCAN+U", "program": "dft", "energy_above_hull_meV_per_atom": 134, "magnetic_order": "ferromagnetic"}, "run_times": {"this_property": ["r²SCAN+U single point with band energies, 5 runs (12 atoms, 256 k-points, spin-polarised): from 20 s (bands at 63 k-points) to 71 s (bands at 290 k-points) on 16 vCPUs (Intel Xeon), summing to 3.5 min.", "r²SCAN+U single point with band energies (12 atoms, 256 k-points, bands at 1 k-point, spin-polarised): 71 s on 4 vCPUs (Intel Xeon).", "BoltzTraP2, band interpolation and Boltzmann transport (12 atoms, 4 bands, 380 irreducible k-points): 4 s on 4 vCPUs (AMD EPYC).", "Together these used 61 vCPU-minutes."]}}